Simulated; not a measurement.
{"formula": "NpAsTe", "space_group": "P2_1/m", "property": "Mössbauer parameters", "of": {"nucleus": "237Np"}, "method": {"name": "r²SCAN+rVV10", "program": "dft", "known_error": "In our tests its isomer shifts missed 6 measured ones by 6 mm/s on average, of a range of 92."}, "notes": ["The parameters are for atoms at rest. They are calculated with harder PAW data than usual. Velocities are for the γ ray of 59.54 keV. The coupling is eQVzz, for the ground level's tabulated quadrupole moment Q of +3886 mb (Stone, IAEA, INDC(NDS)-0833, 2021).", "The isomer shift is against NpAl₂, from the density at the nucleus by a straight line that is fitted to the measured shifts of 6 sites. So few sites, of which only one is in a metal, make the known error itself unsure. The one of Np(VI) was missed by 16 mm/s when it was left out of the fit. We haven't compared this nucleus's calculated couplings with measured ones.", "Spin–orbit coupling is left out, which can move the gradients at and beside Np and Te. In our tests it moved some heavy elements' by next to nothing, and Bi's in Bi₂Se₃ by over half.", "The gradients are those of the magnetic state, whose order, uneven filling of the orbitals or slight distortion can give a site a gradient or an asymmetry that the structure's symmetry forbids.", "The remaining notes are on the crystal's structure and ground state.", "A partly filled 5f shell has several states in r²SCAN, and a calculation can end in one that is up to 0.1 eV per atom above the lowest, with another gap and another ranking of the magnetic orders. In our tests, r²SCAN's volumes for metals with moments on uranium, plutonium or americium ran from 6% too small to 15% too large. An order of the 5f electrons can distort a crystal far more here than it really does: in our tests it strained a cubic one by 3.5%.", "The ground state's moments on neptunium are the spins alone, without the orbital moments that spin–orbit coupling brings. The real moments on neptunium, and their order, may be quite different, and in many such metals they vanish.", "DFT can miss strong correlation in the 5f bands of neptunium, so the real states at the Fermi level may be quite different.", "r²SCAN+rVV10 can give a metal moments that are too large, or that the real one lacks, and can choose the wrong order."], "values": {"sites": {"Np": {"isomer_shift_mm_per_s": 19, "quadrupole_coupling_mm_per_s": null}}}, "structure": {"cell": {"a": 4.162, "b": 4.134, "c": 9.082, "beta": 91.31}, "sites": [["Np", "2e", 0.239, 0.25, 0.2531], ["As", "2e", 0.7152, 0.25, 0.9994], ["Te", "2e", 0.2537, 0.25, 0.626]], "relaxed_in": "r²SCAN+rVV10", "starting_structure": "a calculated one from the Materials Project"}, "ground_state": {"method": "r²SCAN+rVV10", "program": "dft", "energy_above_hull_meV_per_atom": 0, "magnetic_order": "antiferromagnetic"}, "notes_on_the_results": {"notes": ["At Np the calculation gives a quadrupole coupling eQVzz of +12.83 mm/s, from Vzz = +6.56 at 58° to its shortest bond (to As) and η = 0.19, with Vzz in 10²¹ V/m².", "No quadrupole coupling is given as a value, since the f shell may be partly filled, and this calculation can't be relied on for which of its orbitals are filled.", "No hyperfine field is given, since at Np it usually comes mostly from the 5f electrons' orbital moment, which needs spin–orbit coupling.", "The remaining notes are on the crystal's structure and ground state.", "The crystal's relaxation began in space group P4/nmm with 6 atoms in the primitive cell, and didn't keep that symmetry."]}, "run_times": {"this_property": ["r²SCAN+rVV10 single point with electric field gradients, 2 runs (12 atoms, spin-polarised, 800 eV cutoff): 59 min (300 k-points) and 69 min (616 k-points) on 32 vCPUs (Intel Xeon).", "r²SCAN+rVV10 single point with electric field gradients, with its SCF unconverged (12 atoms, 300 k-points, spin-polarised, 800 eV cutoff): 29 min on 16 vCPUs (AMD EPYC).", "Together these used 76 vCPU-hours."]}}